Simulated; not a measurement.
{"formula": "YbFe4Al8", "space_group": "I4/mmm", "property": "Bader charges", "method": {"name": "r²SCAN, with Bader's analysis of the density", "program": "our DFT code", "known_error": "In our tests on over 100 crystals, our DFT code's and VASP's mean charges of an element differed by 0.01 e in the median, and by about 0.3 e at most, in perchlorates, where our DFT code's match a calculation with all the electrons."}, "notes": ["Sites are numbered by element in the order of the structure's list, and are given only where an element's atoms differ by 0.05 e or more.", "A Bader charge is not an oxidation state: in a salt it's usually smaller, and in an alloy it also counts how the atoms share the space.", "Our own script averages the atoms' charges, and gives any maximum of the density on a bond between two like atoms of a non-metal or metalloid to those atoms.", "Electrons between the atoms, as in an electride, count as an atom's unless the density has a maximum there.", "The values leave out spin–orbit coupling.", "The remaining notes are on the crystal's structure and ground state.", "r²SCAN binds trivalent Yb too weakly, by about 0.6 eV for each Yb atom beyond its usual error, and divalent YbCl₂ by 0.4, in our tests against measurement. It also puts Yb's filled 4f levels too high, which narrows the gap of a compound of divalent Yb or closes it.", "r²SCAN can give a metal moments that are too large, or that the real one lacks, and can choose the wrong order."], "values": {"mean_charges_e": {"Yb": 1.31, "Fe": -1.92, "Al": 0.79}, "charges_of_unlike_sites_e": {"Al1": 0.65, "Al2": 0.93}, "mean_basin_volumes_Å3": {"Yb": 15.1, "Fe": 20.2, "Al": 11.7}}, "structure": {"cell": {"a": 8.706, "c": 4.998}, "sites": [["Yb", "2a", 0, 0, 0], ["Fe", "8f", 0.25, 0.25, 0.25], ["Al", "8i", 0.3394, 0, 0], ["Al", "8j", 0.277, 0.5, 0]], "relaxed_in": "r²SCAN", "starting_structure": "a calculated one from the Materials Project"}, "ground_state": {"method": "r²SCAN", "program": "our DFT code", "energy_above_hull_meV_per_atom": 0, "magnetic_order": "ferromagnetic"}, "notes_on_the_results": {"notes": ["The remaining notes are on the crystal's structure and ground state.", "Spin–orbit coupling takes the ground state's density of states at the Fermi level from 0.54 to 0.68 per eV per atom."]}, "run_times": {"this_property": ["Our DFT code, r²SCAN single point with Bader charges (13 atoms, 640 k-points, spin-polarised): 78 s on 16 vCPUs (AMD EPYC)."]}}